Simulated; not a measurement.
{"formula": "CaFeSi2O6", "space_group": "C2/c", "property": "the electronic and static permittivities, Born charges and optical vibrations at Γ", "method": {"name": "the dielectric response, starting from the crystal as relaxed in r²SCANh", "program": "our DFT code", "run_in": "PBEsol+U", "as_run": ["Perturbation theory here doesn't take r²SCANh with spin, so the crystal was relaxed again in PBEsol+U, with a U of 3.5 eV on Fe. Its cell is then 0.7% larger, and its gap on the k-mesh is 2.73 eV."], "in_general": "Perturbation theory gives the electronic permittivity and Born charges, without dispersion corrections. Where it can't take the ground state's functional, the crystal is relaxed in another. Harmonic vibrations give the ions' part. Against measurements, r²SCAN's electronic permittivity was typically 5% off (HSE06's 2%), at worst 31% high or 66% low, and the top frequency 3%. Across 120 crystals, r²SCAN's static permittivity was typically 4% off below 20, and 21% above. Our DFT code gives the electrons' response and force constants. A repeat uses VASP. Our own scripts take slopes where VASP gives only forces or Berry phases, impose symmetry and sum rules, find the modes, and apply Gonze and Lee's formulas.", "caveats": ["In our tests on other crystals, without a U, PBEsol's electronic permittivity was typically 10% above measurement, and more at narrow gaps."]}, "notes": ["Our DFT code calculated the response to a field and the vibrations at Γ by perturbation theory in PBEsol+U, for the relaxed crystal, in its magnetic order."], "structure": {"cell": {"a": 9.825, "b": 8.993, "c": 5.235, "beta": 104.58}, "sites": [["Ca", "4e", 0, 0.2001, 0.25], ["Fe", "4e", 0, 0.5904, 0.25], ["Si", "8f", 0.2117, 0.0929, 0.7667], ["O", "8f", 0.1201, 0.4088, 0.1541], ["O", "8f", 0.1359, 0.2467, 0.6765], ["O", "8f", 0.1498, 0.0197, 0.0069]], "relaxed_in": "r²SCANh", "starting_structure": "a measured one from the Crystallography Open Database"}, "values": {"electronic_permittivity": 3.36, "static_permittivity": 9.9, "refractive_index": 1.833, "birefringence": 0.035, "lowest_optical_vibration_at_Γ_in_cm⁻¹": 103, "highest_vibration_at_Γ_without_the_longitudinal_shift_in_cm⁻¹": 1026, "highest_vibration_at_Γ_with_the_longitudinal_shift_in_cm⁻¹": 1097}, "notes_on_the_results": {"notes": ["Perturbation theory here doesn't take r²SCANh with spin, so the crystal was relaxed again in PBEsol+U, with a U of 3.5 eV on Fe. Its cell is then 0.7% larger, and its gap on the k-mesh is 2.73 eV. In our tests on other crystals, without a U, PBEsol's electronic permittivity was typically 10% above measurement, and more at narrow gaps.", "Electronic permittivity ε∞, with the ions held: 3.34 along b, and from 3.30 to 3.43 in the plane of a and c, with a mean of 3.36. Well below the gap and above the vibrations, the mean gives a refractive index of 1.833, and the birefringence is 0.035.", "Born charges in e, as means over directions: Ca +2.50, Fe +2.32, Si +3.26, O1 −1.87 (principal values −2.35, −1.70 and −1.56), O2 −1.88 (principal values −2.60, −1.69 and −1.34), O3 −1.92 (principal values −2.87, −1.50 and −1.40).", "Static permittivity, with the ions free and the cell held: 8.79 along b, and from 8.50 to 12.3 in the plane of a and c, with a mean of 9.87. Of the 6.51 that the ions add to the mean, 1.13 comes from the vibration at 117 cm⁻¹ (kinetic energy 43% Ca, 40% O and 15% Fe), 0.78 from that at 283 cm⁻¹ (40% O, 37% Ca and 14% Si) and 0.75 from that at 176 cm⁻¹ (39% Fe, 30% Ca and 27% O). The polar vibrations' mean frequency, weighted by what each adds and taken over inverse squares, is 197 cm⁻¹.", "Optical vibrations at Γ, without the longitudinal shift, run from 103 to 1026 cm⁻¹, and number 57. The lowest one's kinetic energy is 56% Ca, 16% Si, 16% O and 12% Fe, and the highest one's 58% O and 42% Si. With the field that a long polar wave brings, the highest frequency in any direction is 1097 cm⁻¹."]}, "run_times": {"this_calculation": ["Our DFT code, PBEsol+U single point, 4 runs (20 atoms, spin-polarised): from 16 s (30 k-points, light settings) to 38 s (48 k-points) on 4 vCPUs (Intel Xeon), summing to 1.7 min.", "Our DFT code, PBEsol+U single point (20 atoms, 180 k-points, spin-polarised): 14 s on 16 vCPUs (AMD EPYC).", "Our DFT code, PBEsol+U search for the lowest filling of the orbitals, 2 runs (20 atoms, 12 k-points, spin-polarised, light settings): 9 to 71 s each on 4 vCPUs (Intel Xeon).", "Our DFT code, PBEsol+U relaxation (20 atoms, 48 k-points, spin-polarised, 7 steps): 48 s on 16 vCPUs (Intel Xeon).", "Our DFT code, PBEsol+U single point with band energies, 2 runs (20 atoms, 180 k-points, spin-polarised): 18 s (bands at 98 k-points) and 27 s (bands at 14 k-points) on 16 vCPUs.", "Our DFT code, PBEsol+U DFPT Γ-point phonons, permittivity and Born charges with their ground state (20 atoms, 75 k-points, 144-point k-mesh for the field's response in a reduced basis, spin-polarised): 22 min on 16 vCPUs (Intel Xeon).", "Together these used 6.6 vCPU-hours."]}}